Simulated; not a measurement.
{"molecule": "RhCp(CNMe)", "what": "The cross section and rate for the ionisation of (cyclopentadienyl)(methyl isocyanide)rhodium by electrons, with its polarisability, in the gas", "formula": "C7H8NRh", "ligands": {"Cp": "cyclopentadienyl", "CNMe": "methyl isocyanide"}, "about": "Each species is calculated as one molecule in vacuum, in its lowest form found. Molecules are chosen to fill series, and some have never been made.", "series": ["The ions of MCp(CNMe), in the gas", "The ions of RhCpL (L neutral), in the gas"], "method": {"structure": "The lowest form found of the neutral, a triplet, from starts that the learned potential OrbMol-v2 proposed. It was relaxed in ωB97X-D3(BJ), in PySCF.", "cross_section": "The binary-encounter-Bethe (BEB) model of Kim and Rudd (Phys. Rev. A 50, 3954), a formula with no fitted constant, on the binding and kinetic energies of Hartree–Fock orbitals from PySCF 2.15.1. Those are in def2-TZVP. The level with the largest share (83%) of the orbital that ωB97X-D3(BJ)'s ion lacks is moved to ωB97M-V's vertical ionisation energy, as is any that lies above that, and the others keep Hartree–Fock's energies, which are often too deep. The rates depend strongly on those levels, so they're rougher than the peak. It's the total over all the ions that a collision gives, but leaves out excitation followed by autoionisation. Orbitals of like energies are listed together. Atoms beyond Ne have that basis uncontracted, and SBKJC core potentials, after Huo and Kim (Chem. Phys. Lett. 319, 576). Ionisation from those cores is left out.", "on_G₀W₀'s_levels": "The same sum, on ωB97X-D3(BJ)'s orbitals in that basis, with their binding energies from PySCF's G₀W₀ (density-fitted, by analytic continuation), and with no level moved. Each estimates a band of the photoelectron spectrum, without spin–orbit coupling, though beyond about 20 eV a real band often breaks up into satellites. Levels that DFT puts deeper than 40 eV only keep DFT's energies, and are marked so. A level's make-up is Löwdin's, in the free atoms' orbitals. Each spin has levels of its own, which only roughly stand for the ion's multiplets.", "dipole_and_polarisability": "ωB97M-V without its VV10 term, in PySCF, with all electrons in x2c-TZVPPall and diffuse functions. The polarisability is the electronic part alone, from the dipole in small static fields."}, "checks_against_measurements": ["On 1 measured peak cross section of a transition metal's compound, BEB on Hartree–Fock's levels is off by 0.30 Å² (2.0%), but that is too few to judge. BEB on G₀W₀'s levels is off by 9.7%.", "The rates, and the cross sections away from the peak, aren't checked.", "On 23 measured first photoelectron bands of transition metals' compounds (mostly closed shells), G₀W₀ is off by a mean of 0.25 eV (2.6%) and at most 0.7 eV, which passes the limit of 5% that was set beforehand. Their deeper levels aren't checked.", "On 16 measured polarisabilities (of hydrides, halides, three metallocenes and OsO4), ωB97M-V is off by a mean of 0.31 Å³ (3.6%), which passes the limit of 6% that was set beforehand, as do its trends. It had no case like this one, so this counts as unchecked."], "doubts": ["Some of these results are doubtful; see the notes after them."], "vertical_ionisation_energy_eV": {"ωB97M-V": 6.07, "PBE0-D3(BJ)": 6.11, "r²SCAN-D4": 6.16, "B2GP-PLYP-D3(BJ)": 6.03}, "Hartree–Fock_orbitals_[binding_eV,kinetic_eV,electrons]": [[6.6, 36.3, 1, "moved to the ionisation energy"], [7.0, 38.0, 1], [8.0, 40.2, 1], [8.5, 36.4, 1], [9.7, 67.9, 1], [9.9, 60.0, 1], [10.1, 67.0, 1], [10.2, 59.2, 1], [10.9, 69.0, 2], [11.5, 63.9, 1], [12.4, 64.0, 1], [13.6, 32.9, 2], [13.7, 37.0, 7], [14.0, 37.2, 1], [14.5, 34.3, 3], [14.9, 38.4, 1], [16.4, 42.4, 1], [16.9, 46.4, 1], [17.8, 28.9, 4], [18.7, 26.6, 2], [19.5, 35.5, 4], [20.6, 43.2, 2], [25.5, 41.1, 4], [28.3, 43.9, 2], [31.2, 38.2, 2], [35.2, 58.3, 2], [61.4, 65.0, 3], [65.1, 64.9, 3], [99.1, 43.3, 1], [102.2, 43.1, 1], [305.9, 435.9, 14], [424.9, 601.7, 2]], "BEB_cross_section_Å²": {"8 eV": 0.523, "10 eV": 1.51, "12 eV": 2.81, "15 eV": 5.1, "20 eV": 9.61, "30 eV": 16.4, "50 eV": 22.1, "70 eV": 23.4, "100 eV": 22.8, "200 eV": 18.3, "500 eV": 10.9, "1000 eV": 6.62}, "its_peak": {"eV": 75, "Å²": 23.4}, "BEB_rate_coefficient_for_Maxwellian_electrons_m³_per_s": {"kT = 2 eV": {"value": 1.8e-15, "with_the_methods'_highest_and_lowest_ionisation_energies": [1.8e-15, 1.9e-15]}, "kT = 3 eV": {"value": 9e-15, "with_the_methods'_highest_and_lowest_ionisation_energies": [8.9e-15, 9.1e-15]}, "kT = 5 eV": {"value": 4.2e-14, "with_the_methods'_highest_and_lowest_ionisation_energies": [4.1e-14, 4.2e-14]}, "kT = 10 eV": {"value": 1.8e-13, "with_the_methods'_highest_and_lowest_ionisation_energies": [1.8e-13, 1.8e-13]}}, "on_G₀W₀'s_levels": {"G₀W₀_levels_[binding_eV,kinetic_eV,electrons,make-up]": [[6.2, 45.7, 1, "50% C 2p, 29% Rh 4d"], [6.6, 48.3, 1, "64% C 2p, 29% Rh 4d"], [7.2, 64.7, 2, "80% Rh 4d"], [7.7, 65.5, 1, "78% Rh 4d"], [7.9, 65.8, 1, "81% Rh 4d"], [8.1, 70.6, 1, "91% Rh 4d"], [8.4, 68.3, 1, "82% Rh 4d"], [8.8, 42.0, 2, "66% C 2p, 30% Rh 4d"], [9.5, 49.2, 1, "50% C 2p, 41% Rh 4d"], [10.0, 54.3, 1, "52% Rh 4d, 40% C 2p"], [12.3, 33.7, 1, "79% C 2p"], [12.6, 37.9, 8, "61% C 2p"], [12.9, 34.2, 2, "74% C 2p"], [13.3, 35.2, 3, "67% C 2p, 25% H 1s"], [14.1, 41.4, 1, "50% C 2p, 22% C 2s"], [14.4, 43.5, 1, "47% C 2p, 21% Rh 4d"], [16.4, 29.6, 4, "51% C 2p, 23% H 1s"], [17.0, 26.8, 2, "54% C 2p, 29% H 1s"], [17.5, 36.5, 4, "48% C 2p, 25% C 2s"], [18.6, 43.6, 2, "32% C 2p, 22% N 2p"], [22.0, 42.0, 4, "55% C 2s, 29% C 2p"], [24.9, 45.7, 2, "40% C 2s, 37% N 2p"], [26.4, 38.9, 2, "63% C 2s, 24% C 2p"], [29.7, 58.7, 2, "50% N 2s, 25% C 2s"], [54.8, 65.3, 3, "99% Rh 4p", "DFT's"], [56.1, 65.3, 3, "99% Rh 4p", "DFT's"], [88.8, 43.8, 2, "97% Rh 4s", "DFT's"], [280.0, 435.5, 14, "99% C 1s", "DFT's"], [393.3, 601.1, 2, "99% N 1s", "DFT's"]], "BEB_cross_section_Å²": {"8 eV": 0.657, "10 eV": 2.29, "12 eV": 4.1, "15 eV": 7.42, "20 eV": 13.0, "30 eV": 20.9, "50 eV": 27.0, "70 eV": 28.1, "100 eV": 27.2, "200 eV": 21.5, "500 eV": 12.6, "1000 eV": 7.67}, "its_peak": {"eV": 71, "Å²": 28.1}, "BEB_rate_coefficient_for_Maxwellian_electrons_m³_per_s": {"kT = 2 eV": 2.6e-15, "kT = 3 eV": 1.3e-14, "kT = 5 eV": 5.7e-14, "kT = 10 eV": 2.3e-13}, "agreement": "Its first level, at 6.17 eV, is 2% above ωB97M-V's vertical ionisation energy without its spin–orbit shift. Its peak is 20% above that on Hartree–Fock's levels, and its rate at kT = 3 eV is 41% above theirs."}, "in_ωB97M-V": {"dipole_moment_D": 4.47, "mean_polarisability_Å³": 19.8}, "atoms_in_ωB97X-D3(BJ)_Å": "Rh 0.000 0.000 0.000; C 1.985 -0.688 -0.803; C 2.240 0.403 0.087; C 1.643 1.573 -0.463; C 1.020 1.213 -1.696; C 1.233 -0.179 -1.908; H 2.354 -1.707 -0.692; H 2.809 0.352 1.015; H 1.664 2.568 -0.021; H 0.480 1.885 -2.362; H 0.896 -0.753 -2.771; C -1.662 0.855 0.584; N -2.612 1.459 0.885; C -3.763 2.206 1.243; H -4.379 1.629 1.947; H -3.461 3.150 1.719; H -4.357 2.430 0.345", "notes_on_the_results": {"doubts": ["The singlet of RhCp(CNMe) lies too close to its triplet to be sure of its spin."]}, "run_times": ["ωB97X-D3(BJ) relaxations of a neutral species, with its vibrations, and its single points in four functionals and with spin–orbit coupling, and its ions at that structure, its Hartree–Fock orbitals and its dipole in small fields, in PySCF (17 atoms): 2,475 s on 8 vCPUs (AMD EPYC).", "ωB97X-D3(BJ) single points of a neutral and its cation, with the neutral's Hartree–Fock orbitals and G0W0 levels, in PySCF (17 atoms): 384 s on 8 vCPUs (Intel Xeon)."]}